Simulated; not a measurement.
{"material": "amorphous Tm₂O₃ on 3C-SiC", "family": "amorphous insulators on silicon, germanium and other cubic channels", "design": {"channel": "3C-SiC", "host": "Tm", "guest": null, "share": 0.4, "nitrogen": 0}, "what": "one periodic stack of amorphous Tm₂O₃ and 3C-SiC(001), with two interfaces", "formula": "Tm32C60O68Si70", "method": "A stack is periodic, with two abrupt interfaces on 3C-SiC(001), and has no native oxide, interlayer, hydrogen or fixed charge. Both of the channel's faces end in Si. The insulator has just enough extra anions to take the electrons of the faces' cut bonds. The insulator was melted and quenched between the faces by the learned potential PET-MAD, with every mass set to 25 u, under restraints that keep the channel whole, its back bonds free of anions, the anions apart and the film unpolarised. Then r²SCAN relaxed it for up to about eight steps at one k-point, with the channel's inner planes held, and lined up the two sides by the potentials at their atoms. The insulator's edges are medians over 6 cells of the glass alone, which PET-MAD quenched and r²SCAN relaxed. They are from PBE0 with 1/ε∞ of exact exchange, in one snapshot of PET-MAD's zero-point and 300 K vibrations. The channel's edges are HSE06's at r²SCAN's lattice, with the valence edge raised as spin–orbit coupling raises r²SCAN's. The code is our DFT code, but for the channel's lattice and spin–orbit shift and the glass's ε∞, which are VASP's.", "check_against_measurements": {"summary": "This method failed its check, against internal photoemission from one group on 12 channels and photoemission from seven groups on silicon. Between channels, a change in the insulator's conduction edge over the channel's valence edge was 0.68 eV off (root mean square), where 0.5 was allowed and predicting no change gives 0.70. A change of insulator was 0.69 eV off for electrons, against 0.64, and 0.87 for holes, against 0.92. Without silica, both were about twice as far off as predicting no change. Against internal photoemission, the conduction edges of insulators other than silica lay 0.5 eV too low on silicon, on average, and 0.5 eV too high on germanium. Barriers for holes were 0.7 eV too high on average, and Al₂O₃'s and HfO₂'s on silicon 0.9 to 2.3 eV too high. Nine of the alloy channels weren't compared, SiGe among them. The channel's gap, which the barrier for electrons subtracts, is unchecked, as are the density, the permittivity and the bonds.", "properties": {}}, "known_limit": "Where our DFT code holds a lanthanide's 4f shell in the core, it uses pslibrary's PAW files with an added f projector. That projector was set by agreement with VASP, so a repeat in VASP isn't wholly independent.", "caveats": ["The potential feels no long-range field, and it sets where the ions near the interface end up, and so the interface's dipole. Melting eight pairs again in r²SCAN moved their mean barriers by up to 0.7 eV, and the standard errors leave that out.", "A stack has a gap if r²SCAN gives it over 0.3 eV at its one k-point. The others are averaged in, and the mean is unsound if they are the majority.", "The learned potential treated Tm as Lu. DFT has Tm with its 4f shell in the core, so the edges leave out any 4f levels.", "By our own rule, a cell is partly crystallised if its cations' strongest Bragg peak is over half a perfect crystal's. Glassy ones have 0.15 to 0.4 of it, and some lie between.", "The hybrid's gaps of these glasses can miss those of real films by about 2 eV either way. Silica's is 9.9 eV against a measured 8.9 (Afanas'ev and Stesmans, 2000)."], "this_stack": {"electron_barrier_ev": 3.082, "hole_barrier_ev": 0.355, "r2scan_gap_at_one_k_point_ev": 1.897}, "mean_of_all_stacks": {"electron_barrier_ev": 2.853, "hole_barrier_ev": 0.583, "percent_with_a_gap": 100.0}, "partly_crystallised": false, "strongest_bragg_peak_of_the_cations": 0.402, "mean_atom_of_the_channel_faces": {"bonds_to_insulator_anions": 2.05, "bonds_to_insulator_cations": 0.0, "bonds_along_the_face": 0.0, "share_with_under_four_bonds": 0.0}, "largest_force_left_ev_angstrom": 0.059, "quench_ps": 14.4, "structure_from_learned_potential": {"lattice_angstrom": [[8.708, 4.354, 0.0], [-4.354, 8.708, 0.0], [0.0, 0.0, 28.983]], "sites_fractional": [["Si", 0.004, 0.0034, 0.445], ["Si", 0.2829, 0.0933, 0.443], ["Si", 0.1928, 0.3965, 0.4393], ["Si", 0.4743, 0.4971, 0.4526], ["Si", 0.3887, 0.7946, 0.4451], ["Si", 0.7044, 0.9013, 0.464], ["Si", 0.5665, 0.1943, 0.457], ["Si", 0.919, 0.3127, 0.4531], ["Si", 0.8306, 0.6128, 0.4562], ["Si", 0.11, 0.7026, 0.4406], ["C", 0.2446, 0.2449, 0.4074], ["C", 0.3443, 0.9461, 0.4099], ["C", 0.4472, 0.6444, 0.4123], ["C", 0.5462, 0.3497, 0.4172], ["C", 0.6444, 0.0506, 0.421], ["C", 0.7527, 0.753, 0.4191], ["C", 0.8538, 0.456, 0.4159], ["C", 0.95, 0.1587, 0.4134], ["C", 0.0522, 0.8532, 0.4091], ["C", 0.1508, 0.5502, 0.4066], ["Si", 0.0941, 0.1994, 0.3726], ["Si", 0.199, 0.8999, 0.372], ["Si", 0.3026, 0.5992, 0.3723], ["Si", 0.4016, 0.2993, 0.3744], ["Si", 0.502, 0.9995, 0.3766], ["Si", 0.6044, 0.6992, 0.3778], ["Si", 0.7002, 0.401, 0.3781], ["Si", 0.7949, 0.1021, 0.3783], ["Si", 0.8954, 0.801, 0.3758], ["Si", 0.9957, 0.5002, 0.3734], ["C", 0.15, 0.05, 0.338], ["C", 0.45, 0.15, 0.338], ["C", 0.35, 0.45, 0.338], ["C", 0.65, 0.55, 0.338], ["C", 0.55, 0.85, 0.338], ["C", 0.85, 0.95, 0.338], ["C", 0.75, 0.25, 0.338], ["C", 0.05, 0.35, 0.338], ["C", 0.95, 0.65, 0.338], ["C", 0.25, 0.75, 0.338], ["Si", 0.0, 0.0, 0.3005], ["Si", 0.3, 0.1, 0.3005], ["Si", 0.2, 0.4, 0.3005], ["Si", 0.5, 0.5, 0.3005], ["Si", 0.4, 0.8, 0.3005], ["Si", 0.7, 0.9, 0.3005], ["Si", 0.6, 0.2, 0.3005], ["Si", 0.9, 0.3, 0.3005], ["Si", 0.8, 0.6, 0.3005], ["Si", 0.1, 0.7, 0.3005], ["C", 0.25, 0.25, 0.2629], ["C", 0.35, 0.95, 0.2629], ["C", 0.45, 0.65, 0.2629], ["C", 0.55, 0.35, 0.2629], ["C", 0.65, 0.05, 0.2629], ["C", 0.75, 0.75, 0.2629], ["C", 0.85, 0.45, 0.2629], ["C", 0.95, 0.15, 0.2629], ["C", 0.05, 0.85, 0.2629], ["C", 0.15, 0.55, 0.2629], ["Si", 0.1, 0.2, 0.2253], ["Si", 0.2, 0.9, 0.2253], ["Si", 0.3, 0.6, 0.2253], ["Si", 0.4, 0.3, 0.2253], ["Si", 0.5, 1.0, 0.2253], ["Si", 0.6, 0.7, 0.2253], ["Si", 0.7, 0.4, 0.2253], ["Si", 0.8, 0.1, 0.2253], ["Si", 0.9, 0.8, 0.2253], ["Si", 1.0, 0.5, 0.2253], ["C", 0.15, 0.05, 0.1878], ["C", 0.45, 0.15, 0.1878], ["C", 0.35, 0.45, 0.1878], ["C", 0.65, 0.55, 0.1878], ["C", 0.55, 0.85, 0.1878], ["C", 0.85, 0.95, 0.1878], ["C", 0.75, 0.25, 0.1878], ["C", 0.05, 0.35, 0.1878], ["C", 0.95, 0.65, 0.1878], ["C", 0.25, 0.75, 0.1878], ["Si", 0.0, 0.0, 0.1502], ["Si", 0.3, 0.1, 0.1502], ["Si", 0.2, 0.4, 0.1502], ["Si", 0.5, 0.5, 0.1502], ["Si", 0.4, 0.8, 0.1502], ["Si", 0.7, 0.9, 0.1502], ["Si", 0.6, 0.2, 0.1502], ["Si", 0.9, 0.3, 0.1502], ["Si", 0.8, 0.6, 0.1502], ["Si", 0.1, 0.7, 0.1502], ["C", 0.25, 0.25, 0.1127], ["C", 0.35, 0.95, 0.1127], ["C", 0.45, 0.65, 0.1127], ["C", 0.55, 0.35, 0.1127], ["C", 0.65, 0.05, 0.1127], ["C", 0.75, 0.75, 0.1127], ["C", 0.85, 0.45, 0.1127], ["C", 0.95, 0.15, 0.1127], ["C", 0.05, 0.85, 0.1127], ["C", 0.15, 0.55, 0.1127], ["Si", 0.097, 0.2023, 0.0754], ["Si", 0.2024, 0.8997, 0.0758], ["Si", 0.3026, 0.6032, 0.0737], ["Si", 0.3989, 0.3044, 0.0767], ["Si", 0.4963, 0.9991, 0.0754], ["Si", 0.5951, 0.7009, 0.0732], ["Si", 0.7044, 0.4009, 0.0747], ["Si", 0.8014, 0.0986, 0.0768], ["Si", 0.8985, 0.7981, 0.0761], ["Si", 0.995, 0.4983, 0.0733], ["C", 0.1505, 0.0507, 0.0402], ["C", 0.4474, 0.154, 0.0404], ["C", 0.3511, 0.4502, 0.0364], ["C", 0.6526, 0.5498, 0.0363], ["C", 0.5375, 0.8544, 0.0328], ["C", 0.848, 0.9483, 0.0393], ["C", 0.7554, 0.245, 0.0379], ["C", 0.0429, 0.348, 0.0329], ["C", 0.9443, 0.6511, 0.0358], ["C", 0.2517, 0.7551, 0.0345], ["Si", 0.0061, 0.9824, 0.0049], ["Si", 0.2928, 0.1225, 0.0049], ["Si", 0.1979, 0.4062, 0.9996], ["Si", 0.5095, 0.4803, 0.9995], ["Si", 0.3757, 0.8283, 0.9879], ["Si", 0.6936, 0.9141, 0.0025], ["Si", 0.6001, 0.1955, 0.0065], ["Si", 0.9018, 0.2597, 0.994], ["Si", 0.7882, 0.6277, 0.9968], ["Si", 0.0985, 0.6992, 0.002], ["Tm", 0.0685, 0.1512, 0.6801], ["O", 0.7393, 0.7813, 0.9717], ["Tm", 0.8351, 0.3305, 0.7567], ["O", 0.6744, 0.4151, 0.8716], ["O", 0.6045, 0.2344, 0.5101], ["O", 0.5142, 0.0309, 0.7677], ["Tm", 0.8603, 0.7631, 0.6036], ["O", 0.1645, 0.576, 0.8144], ["O", 0.0499, 0.8433, 0.9743], ["O", 0.7634, 0.0664, 0.8622], ["O", 0.4346, 0.5711, 0.8624], ["O", 0.2454, 0.7415, 0.4728], ["O", 0.472, 0.6162, 0.7586], ["O", 0.9502, 0.7502, 0.6743], ["O", 0.0887, 0.9759, 0.7261], ["Tm", 0.3831, 0.3192, 0.5376], ["O", 0.526, 0.9963, 0.5894], ["O", 0.1724, 0.1091, 0.8381], ["O", 0.2328, 0.7654, 0.7485], ["O", 0.5189, 0.5182, 0.5053], ["Tm", 0.6916, 0.4268, 0.5419], ["O", 0.2483, 0.2595, 0.9738], ["O", 0.8012, 0.5511, 0.9491], ["O", 0.5078, 0.376, 0.593], ["O", 0.9278, 0.8394, 0.7928], ["Tm", 0.0152, 0.336, 0.5696], ["O", 0.9832, 0.1272, 0.5546], ["Tm", 0.4537, 0.217, 0.7369], ["O", 0.134, 0.4333, 0.8933], ["O", 0.8902, 0.6426, 0.8655], ["Tm", 0.144, 0.9892, 0.5603], ["O", 0.1506, 0.5572, 0.9735], ["O", 0.8718, 0.1432, 0.7164], ["O", 0.5143, 0.8357, 0.4772], ["O", 0.6266, 0.299, 0.7685], ["O", 0.9923, 0.6503, 0.4756], ["Tm", 0.4427, 0.8336, 0.7519], ["Tm", 0.6637, 0.2162, 0.9026], ["Tm", 0.1632, 0.3286, 0.831], ["O", 0.4864, 0.5878, 0.96], ["O", 0.6957, 0.9069, 0.5214], ["O", 0.0729, 0.3541, 0.4751], ["O", 0.7854, 0.444, 0.6845], ["O", 0.66, 0.8009, 0.8622], ["O", 0.2115, 0.587, 0.6703], ["O", 0.2239, 0.4522, 0.5651], ["O", 0.9461, 0.3704, 0.8212], ["O", 0.3486, 0.7852, 0.9342], ["Tm", 0.2581, 0.5432, 0.7491], ["O", 0.4068, 0.1463, 0.4755], ["O", 0.6497, 0.0605, 0.9738], ["Tm", 0.3057, 0.4115, 0.64], ["O", 0.6667, 0.8123, 0.7169], ["O", 0.072, 0.3363, 0.6391], ["Tm", 0.3631, 0.0726, 0.6338], ["O", 0.1106, 0.8436, 0.8712], ["Tm", 0.614, 0.9202, 0.6545], ["Tm", 0.5452, 0.4641, 0.8096], ["O", 0.3935, 0.8862, 0.6785], ["Tm", 0.5146, 0.8081, 0.5555], ["Tm", 0.1492, 0.9164, 0.7997], ["Tm", 0.1394, 0.655, 0.5486], ["Tm", 0.9886, 0.5212, 0.6683], ["Tm", 0.615, 0.6224, 0.901], ["O", 0.3221, 0.4364, 0.4706], ["Tm", 0.1777, 0.816, 0.6796], ["O", 0.968, 0.1126, 0.9733], ["O", 0.2766, 0.1709, 0.5734], ["Tm", 0.8751, 0.8634, 0.8661], ["O", 0.8704, 0.9613, 0.4724], ["O", 0.7467, 0.545, 0.7727], ["O", 0.5523, 0.1335, 0.6718], ["O", 0.4745, 0.112, 0.885], ["O", 0.3338, 0.9954, 0.9716], ["O", 0.3613, 0.883, 0.8284], ["Tm", 0.6466, 0.3124, 0.6487], ["O", 0.8415, 0.3102, 0.5011], ["Tm", 0.8722, 0.9195, 0.7263], ["Tm", 0.9118, 0.4453, 0.8928], ["O", 0.034, 0.4657, 0.7378], ["Tm", 0.7736, 0.0851, 0.5608], ["Tm", 0.2848, 0.9884, 0.8902], ["Tm", 0.2383, 0.6343, 0.8829], ["O", 0.6401, 0.7281, 0.611], ["O", 0.0073, 0.824, 0.556], ["O", 0.5567, 0.3277, 0.9739], ["O", 0.8397, 0.2986, 0.9444], ["O", 0.3415, 0.3583, 0.7837], ["O", 0.1495, 0.9955, 0.6343], ["Tm", 0.6383, 0.5902, 0.7117], ["O", 0.2818, 0.222, 0.6831], ["O", 0.2934, 0.8003, 0.5655], ["O", 0.1487, 0.0433, 0.4745], ["O", 0.8066, 0.9733, 0.624], ["Tm", 0.9492, 0.6038, 0.7971], ["O", 0.7871, 0.2943, 0.5919], ["Tm", 0.5691, 0.983, 0.837], ["O", 0.9612, 0.56, 0.5891], ["O", 0.7623, 0.5999, 0.5052], ["O", 0.4866, 0.4304, 0.6855]]}, "structure_after_r2scan": {"lattice_angstrom": [[8.708, 4.354, 0.0], [-4.354, 8.708, 0.0], [0.0, 0.0, 28.983]], "sites_fractional": [["Si", 0.0064, 0.0051, 0.4458], ["Si", 0.286, 0.0939, 0.4426], ["Si", 0.1971, 0.3985, 0.4402], ["Si", 0.4793, 0.4972, 0.4538], ["Si", 0.3925, 0.7965, 0.4453], ["Si", 0.707, 0.8957, 0.4639], ["Si", 0.5721, 0.1909, 0.4559], ["Si", 0.9237, 0.3085, 0.4528], ["Si", 0.8342, 0.609, 0.4571], ["Si", 0.1118, 0.704, 0.4409], ["C", 0.2468, 0.2466, 0.4077], ["C", 0.3461, 0.9463, 0.4095], ["C", 0.4494, 0.6446, 0.4128], ["C", 0.548, 0.3492, 0.4172], ["C", 0.6475, 0.048, 0.4202], ["C", 0.7553, 0.7503, 0.4196], ["C", 0.8558, 0.4535, 0.4163], ["C", 0.9542, 0.1578, 0.4126], ["C", 0.0526, 0.8542, 0.4095], ["C", 0.1531, 0.5509, 0.4069], ["Si", 0.0968, 0.2003, 0.3726], ["Si", 0.1996, 0.9002, 0.3723], ["Si", 0.3043, 0.5994, 0.3728], ["Si", 0.403, 0.3, 0.3747], ["Si", 0.5035, 0.9994, 0.3766], ["Si", 0.6056, 0.6989, 0.3783], ["Si", 0.7015, 0.4006, 0.3785], ["Si", 0.7971, 0.1015, 0.3784], ["Si", 0.8966, 0.8006, 0.3763], ["Si", 0.9973, 0.5002, 0.374], ["C", 0.15, 0.05, 0.338], ["C", 0.45, 0.15, 0.338], ["C", 0.35, 0.45, 0.338], ["C", 0.65, 0.55, 0.338], ["C", 0.55, 0.85, 0.338], ["C", 0.85, 0.95, 0.338], ["C", 0.75, 0.25, 0.338], ["C", 0.05, 0.35, 0.338], ["C", 0.95, 0.65, 0.338], ["C", 0.25, 0.75, 0.338], ["Si", 0.0, 0.0, 0.3005], ["Si", 0.3, 0.1, 0.3005], ["Si", 0.2, 0.4, 0.3005], ["Si", 0.5, 0.5, 0.3005], ["Si", 0.4, 0.8, 0.3005], ["Si", 0.7, 0.9, 0.3005], ["Si", 0.6, 0.2, 0.3005], ["Si", 0.9, 0.3, 0.3005], ["Si", 0.8, 0.6, 0.3005], ["Si", 0.1, 0.7, 0.3005], ["C", 0.25, 0.25, 0.2629], ["C", 0.35, 0.95, 0.2629], ["C", 0.45, 0.65, 0.2629], ["C", 0.55, 0.35, 0.2629], ["C", 0.65, 0.05, 0.2629], ["C", 0.75, 0.75, 0.2629], ["C", 0.85, 0.45, 0.2629], ["C", 0.95, 0.15, 0.2629], ["C", 0.05, 0.85, 0.2629], ["C", 0.15, 0.55, 0.2629], ["Si", 0.1, 0.2, 0.2253], ["Si", 0.2, 0.9, 0.2253], ["Si", 0.3, 0.6, 0.2253], ["Si", 0.4, 0.3, 0.2253], ["Si", 0.5, 1.0, 0.2253], ["Si", 0.6, 0.7, 0.2253], ["Si", 0.7, 0.4, 0.2253], ["Si", 0.8, 0.1, 0.2253], ["Si", 0.9, 0.8, 0.2253], ["Si", 1.0, 0.5, 0.2253], ["C", 0.15, 0.05, 0.1878], ["C", 0.45, 0.15, 0.1878], ["C", 0.35, 0.45, 0.1878], ["C", 0.65, 0.55, 0.1878], ["C", 0.55, 0.85, 0.1878], ["C", 0.85, 0.95, 0.1878], ["C", 0.75, 0.25, 0.1878], ["C", 0.05, 0.35, 0.1878], ["C", 0.95, 0.65, 0.1878], ["C", 0.25, 0.75, 0.1878], ["Si", 0.0, 0.0, 0.1502], ["Si", 0.3, 0.1, 0.1502], ["Si", 0.2, 0.4, 0.1502], ["Si", 0.5, 0.5, 0.1502], ["Si", 0.4, 0.8, 0.1502], ["Si", 0.7, 0.9, 0.1502], ["Si", 0.6, 0.2, 0.1502], ["Si", 0.9, 0.3, 0.1502], ["Si", 0.8, 0.6, 0.1502], ["Si", 0.1, 0.7, 0.1502], ["C", 0.25, 0.25, 0.1127], ["C", 0.35, 0.95, 0.1127], ["C", 0.45, 0.65, 0.1127], ["C", 0.55, 0.35, 0.1127], ["C", 0.65, 0.05, 0.1127], ["C", 0.75, 0.75, 0.1127], ["C", 0.85, 0.45, 0.1127], ["C", 0.95, 0.15, 0.1127], ["C", 0.05, 0.85, 0.1127], ["C", 0.15, 0.55, 0.1127], ["Si", 0.0972, 0.2016, 0.0754], ["Si", 0.2024, 0.8989, 0.0762], ["Si", 0.3032, 0.602, 0.0735], ["Si", 0.3999, 0.3046, 0.0762], ["Si", 0.4969, 0.9983, 0.0755], ["Si", 0.5962, 0.6994, 0.073], ["Si", 0.7045, 0.4005, 0.0745], ["Si", 0.8016, 0.0983, 0.0768], ["Si", 0.8988, 0.7978, 0.0763], ["Si", 0.996, 0.4982, 0.0734], ["C", 0.151, 0.0494, 0.0412], ["C", 0.4487, 0.153, 0.0412], ["C", 0.3535, 0.4508, 0.0358], ["C", 0.6543, 0.5486, 0.0365], ["C", 0.5388, 0.8526, 0.034], ["C", 0.8483, 0.9474, 0.0403], ["C", 0.7555, 0.2447, 0.0387], ["C", 0.0439, 0.3471, 0.0341], ["C", 0.9463, 0.6518, 0.0374], ["C", 0.2515, 0.754, 0.0362], ["Si", 0.0064, 0.982, 0.0062], ["Si", 0.2941, 0.1197, 0.0063], ["Si", 0.1986, 0.4043, 0.0], ["Si", 0.5133, 0.4804, 0.998], ["Si", 0.3772, 0.8251, 0.9911], ["Si", 0.6952, 0.9107, 0.0033], ["Si", 0.601, 0.1936, 0.0068], ["Si", 0.9031, 0.2606, 0.9957], ["Si", 0.794, 0.6251, 0.9979], ["Si", 0.0994, 0.6984, 0.0027], ["Tm", 0.0972, 0.1319, 0.6789], ["O", 0.742, 0.7773, 0.9734], ["Tm", 0.8642, 0.3111, 0.7575], ["O", 0.7035, 0.4043, 0.8708], ["O", 0.6133, 0.2262, 0.5087], ["O", 0.4944, 0.0127, 0.7722], ["Tm", 0.8869, 0.7426, 0.6003], ["O", 0.1899, 0.5707, 0.8138], ["O", 0.0504, 0.8435, 0.9761], ["O", 0.7741, 0.0537, 0.8644], ["O", 0.4679, 0.5579, 0.8605], ["O", 0.2483, 0.744, 0.4727], ["O", 0.5045, 0.5988, 0.7554], ["O", 0.9769, 0.732, 0.6725], ["O", 0.1191, 0.9567, 0.7251], ["Tm", 0.4002, 0.3052, 0.537], ["O", 0.5483, 0.9692, 0.588], ["O", 0.1989, 0.0991, 0.8371], ["O", 0.2701, 0.7536, 0.7478], ["O", 0.5297, 0.5158, 0.5061], ["Tm", 0.7069, 0.4098, 0.5426], ["O", 0.2483, 0.2557, 0.9758], ["O", 0.825, 0.5496, 0.9513], ["O", 0.5317, 0.353, 0.5928], ["O", 0.9564, 0.8251, 0.792], ["Tm", 0.0404, 0.3205, 0.5701], ["O", 0.0119, 0.1116, 0.5538], ["Tm", 0.478, 0.2019, 0.7375], ["O", 0.1646, 0.4307, 0.8943], ["O", 0.9041, 0.6313, 0.8657], ["Tm", 0.1723, 0.9726, 0.559], ["O", 0.1473, 0.554, 0.9761], ["O", 0.9009, 0.1241, 0.7162], ["O", 0.5184, 0.8396, 0.4773], ["O", 0.6566, 0.2692, 0.7717], ["O", 0.9944, 0.6506, 0.4752], ["Tm", 0.4793, 0.8164, 0.745], ["Tm", 0.6774, 0.2083, 0.9022], ["Tm", 0.1939, 0.3209, 0.8323], ["O", 0.5035, 0.583, 0.9568], ["O", 0.7124, 0.8785, 0.5208], ["O", 0.0759, 0.357, 0.4756], ["O", 0.8167, 0.4179, 0.685], ["O", 0.6799, 0.7904, 0.8617], ["O", 0.241, 0.5678, 0.6717], ["O", 0.2483, 0.4374, 0.5669], ["O", 0.9754, 0.3605, 0.8234], ["O", 0.3445, 0.7757, 0.9393], ["Tm", 0.286, 0.5308, 0.749], ["O", 0.4116, 0.1444, 0.4747], ["O", 0.6525, 0.0573, 0.9755], ["Tm", 0.3354, 0.3931, 0.6401], ["O", 0.696, 0.8001, 0.7157], ["O", 0.1004, 0.3191, 0.6392], ["Tm", 0.3931, 0.0546, 0.6329], ["O", 0.1207, 0.8416, 0.8719], ["Tm", 0.6475, 0.9019, 0.6508], ["Tm", 0.577, 0.4492, 0.8072], ["O", 0.4246, 0.8632, 0.6744], ["Tm", 0.5379, 0.7775, 0.5547], ["Tm", 0.182, 0.901, 0.7996], ["Tm", 0.1655, 0.636, 0.5459], ["Tm", 0.0176, 0.5034, 0.6688], ["Tm", 0.6476, 0.6092, 0.8992], ["O", 0.3256, 0.4392, 0.4722], ["Tm", 0.2075, 0.7972, 0.6783], ["O", 0.9691, 0.1131, 0.9755], ["O", 0.3003, 0.1558, 0.5736], ["Tm", 0.8947, 0.8555, 0.8641], ["O", 0.8713, 0.9728, 0.4743], ["O", 0.7739, 0.5245, 0.7704], ["O", 0.5814, 0.1082, 0.6734], ["O", 0.4864, 0.1002, 0.8887], ["O", 0.3381, 0.9912, 0.9744], ["O", 0.3735, 0.853, 0.8411], ["Tm", 0.6784, 0.2862, 0.6487], ["O", 0.8504, 0.288, 0.5008], ["Tm", 0.9036, 0.9007, 0.7254], ["Tm", 0.9399, 0.438, 0.8944], ["O", 0.0617, 0.4499, 0.7389], ["Tm", 0.8039, 0.0676, 0.5548], ["Tm", 0.2895, 0.9814, 0.894], ["Tm", 0.2768, 0.6369, 0.879], ["O", 0.6672, 0.7007, 0.6111], ["O", 0.0353, 0.807, 0.5537], ["O", 0.5584, 0.325, 0.9747], ["O", 0.8457, 0.2991, 0.9457], ["O", 0.3718, 0.3482, 0.784], ["O", 0.1792, 0.9762, 0.6332], ["Tm", 0.6696, 0.5719, 0.7076], ["O", 0.3103, 0.2049, 0.6832], ["O", 0.3172, 0.7773, 0.565], ["O", 0.1532, 0.0431, 0.4741], ["O", 0.8349, 0.9558, 0.6184], ["Tm", 0.9728, 0.5891, 0.7973], ["O", 0.8128, 0.2758, 0.5899], ["Tm", 0.5731, 0.9663, 0.8399], ["O", 0.989, 0.5427, 0.5886], ["O", 0.7733, 0.5874, 0.507], ["O", 0.5209, 0.4063, 0.6852]]}, "definitions": "The barrier for holes is the channel's valence edge less the insulator's, and that for electrons is the insulator's conduction edge less the channel's. By our own rule, the glass's valence edge passes over one filled level for every 20 anions, which in oxides usually puts it 0.2 to 0.7 eV under the highest, and with nitrogen can put it further. Its conduction edge passes over up to as many empty levels that are spread over fewer than ten atoms.", "run_times": ["r²SCAN and HSE06 on the channel's crystal in our DFT code (8 atoms): 9 s on 16 vCPUs (AMD EPYC).", "melt, quench and vibrations of the glass with PET-MAD, 6 runs (100 atoms): 1,040 to 2,305 s each on 4 vCPUs (AMD EPYC, Intel Xeon).", "r²SCAN relaxation of the glass in our DFT code, 6 runs (100 atoms): 101 to 878 s each on 16 vCPUs (AMD EPYC, Intel Xeon).", "levels of the glass in our DFT code, once with HSE06 and twice with dielectric-dependent PBE0, 6 runs (100 atoms): 205 to 472 s each on 16 vCPUs (AMD EPYC, Intel Xeon).", "melt and quench of the insulator on the channel with PET-MAD, 10 runs (230 atoms): 576 to 1,562 s each on 16 vCPUs (AMD EPYC, Intel Xeon).", "r²SCAN relaxation of the stack in our DFT code, 10 runs (230 atoms): 141 to 214 s each on 16 vCPUs (AMD EPYC, Intel Xeon)."]}